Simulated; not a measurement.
{"formula": "HfZrFeSi2", "space_group": "C2/m", "property": "Bader charges", "method": {"name": "r²SCAN, with Bader's analysis of the density", "program": "our DFT code", "known_error": "In our tests on over 100 crystals, our DFT code's and VASP's mean charges of an element differed by 0.01 e in the median, and by about 0.3 e at most, in perchlorates, where our DFT code's match a calculation with all the electrons."}, "notes": ["Sites are numbered by element in the order of the structure's list, and are given only where an element's atoms differ by 0.05 e or more.", "A Bader charge is not an oxidation state: in a salt it's usually smaller, and in an alloy it also counts how the atoms share the space.", "Our own script averages the atoms' charges, and gives any maximum of the density on a bond between two like atoms of a non-metal or metalloid to those atoms.", "Electrons between the atoms, as in an electride, count as an atom's unless the density has a maximum there.", "The values leave out spin–orbit coupling.", "The remaining notes are on the crystal's structure and ground state.", "r²SCAN puts the magnetic metals Cr, Fe and Co too low in energy beside many of their compounds, so one that has been made can seem unstable, most of all where that element is among its competing phases.", "r²SCAN can give a metal moments that are too large, or that the real one lacks, and can choose the wrong order."], "structure": {"cell": {"a": 9.844, "b": 3.893, "c": 9.495, "beta": 118.56}, "sites": [["Hf", "4i", 0.1883, 0, 0.1003], ["Zr", "4i", -0.0003, 0, 0.6758], ["Fe", "4i", 0.2804, 0, 0.6311], ["Si", "4i", 0.3544, 0, 0.4287], ["Si", "4i", 0.4852, 0, 0.1196]], "relaxed_in": "r²SCAN", "starting_structure": "a calculated one from the Open Quantum Materials Database"}, "values": {"mean_charges_e": {"Hf": 1.36, "Zr": 1.5, "Fe": -0.52, "Si": -1.17}, "charges_of_unlike_sites_e": {"Si1": -0.84, "Si2": -1.51}, "mean_basin_volumes_Å3": {"Hf": 15.5, "Zr": 13.8, "Fe": 13.7, "Si": 18.5}}, "ground_state": {"method": "r²SCAN", "program": "our DFT code", "energy_above_hull_meV_per_atom": 40, "magnetic_order": "antiferromagnetic"}, "run_times": {"this_property": ["Our DFT code, r²SCAN single point with Bader charges (20 atoms, 320 k-points, spin-polarised): 90 s on 16 vCPUs (AMD EPYC)."]}}